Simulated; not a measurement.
{"formula": "VSi2O6", "space_group": "Pbca", "property": "electric field gradients and quadrupole couplings", "method": {"name": "r²SCAN+U (U = 1 eV on V)", "program": "dft", "known_error": "In our tests on 74 crystals, none a known magnet or with a U, 83 quadrupole couplings lay typically 10% from the measured ones, but small ones can be far off, and in four salts with nearly degenerate d orbitals Fe's Mössbauer splittings were mostly 1.6 to 3 times too large."}, "notes": ["The gradients are for atoms at rest. Vzz is the tensor's principal value of largest size. A coupling is the size of eQVzz/h, for the isotope's tabulated quadrupole moment Q (Stone, IAEA, INDC(NDS)-0833, 2021). A site's number counts its element's sites in the structure's order.", "The gradients are those of the magnetic state, whose order, uneven filling of the orbitals or slight distortion can give a site a gradient or an asymmetry that the structure's symmetry forbids. Where it makes a site's atoms differ, the largest is given. An NQR line leaves out the hyperfine field of that order, which would split it.", "The remaining notes are on the crystal's structure and ground state.", "r²SCAN+U can choose the wrong magnetic order, or give one to a crystal that really has none.", "A U can give moments to a compound with one d electron that really has none, as it does the metal SrVO₃, and VO₂, whose ions really pair."], "caution": "The crystal's structure or ground state is in some doubt; see the notes after the results.", "structure": {"cell": {"a": 5.276, "b": 17.755, "c": 8.67}, "sites": [["V", "8c", 0.1183, 0.1254, 0.1475], ["Si", "8c", 0.0534, 0.7241, 0.6632], ["Si", "8c", 0.2109, 0.0244, 0.8342], ["O", "8c", 0.0128, 0.6938, 0.4906], ["O", "8c", 0.0435, 0.5552, 0.7456], ["O", "8c", 0.0693, 0.6825, 0.1796], ["O", "8c", 0.1821, 0.1952, 0.7343], ["O", "8c", 0.2071, 0.5677, 0.3211], ["O", "8c", 0.2195, 0.0569, 0.0095]], "relaxed_in": "r²SCAN+U (U = 1 eV on V)", "starting_structure": "a calculated one from the Alexandria database"}, "values": {"sites": {"V": {"Vzz_1e21_V_per_m2": 9.66, "asymmetry": 0.38, "Vzz_axis": "at 31° to its shortest bond (to O)", "isotope": "51V", "quadrupole_coupling_size_MHz": 12.1, "highest_NQR_line_MHz": 2.56}, "Si1": {"Vzz_1e21_V_per_m2": 2.33, "asymmetry": 0.72}, "Si2": {"Vzz_1e21_V_per_m2": 1.49, "asymmetry": 0.21}, "O1": {"Vzz_1e21_V_per_m2": 7.15, "asymmetry": 0.56, "isotope": "17O", "quadrupole_coupling_size_MHz": 4.43, "highest_NQR_line_MHz": 1.26}, "O2": {"Vzz_1e21_V_per_m2": 8.75, "asymmetry": 0.19, "isotope": "17O", "quadrupole_coupling_size_MHz": 5.41, "highest_NQR_line_MHz": 1.61}, "O3": {"Vzz_1e21_V_per_m2": -5.25, "asymmetry": 0.79, "isotope": "17O", "quadrupole_coupling_size_MHz": 3.25, "highest_NQR_line_MHz": 0.891}, "O4": {"Vzz_1e21_V_per_m2": 9.06, "asymmetry": 0.17, "isotope": "17O", "quadrupole_coupling_size_MHz": 5.61, "highest_NQR_line_MHz": 1.67}, "O5": {"Vzz_1e21_V_per_m2": -5.84, "asymmetry": 0.75, "isotope": "17O", "quadrupole_coupling_size_MHz": 3.61, "highest_NQR_line_MHz": 0.997}, "O6": {"Vzz_1e21_V_per_m2": 6.15, "asymmetry": 0.1, "isotope": "17O", "quadrupole_coupling_size_MHz": 3.81, "highest_NQR_line_MHz": 1.14}}}, "ground_state": {"method": "r²SCAN+U", "program": "dft", "energy_above_hull_meV_per_atom": 68, "magnetic_order": "ferromagnetic"}, "notes_on_the_results": {"notes": ["By Löwdin's projections, V's d orbitals hold 3.07 electrons, and dxy + dx²−y² − (dxz + dyz)/2 − dz² is +0.61, with z along the axis of Vzz. These counts move charge from anions to cations, so they compare only between sites with like neighbours, and to about 0.03 electron. A positive imbalance makes Vzz more positive, but uneven p orbitals, which aren't counted, often outweigh it.", "The remaining notes are on the crystal's structure and ground state.", "Another structure of this formula, one from the Materials Project in space group P-1, lies 8 meV per atom below the crystal.", "The electrons with a U may settle in several states, and this is the lowest that a search found in this cell."]}, "run_times": {"this_property": ["r²SCAN+U single point with electric field gradients (72 atoms, 60 k-points, spin-polarised): 2.1 min on 16 vCPUs (AMD EPYC).", "r²SCAN+U single point (72 atoms, 60 k-points, spin-polarised): 2.4 min on 16 vCPUs (AMD EPYC).", "Together these used 71 vCPU-minutes."]}}